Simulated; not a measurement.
{"formula": "Bi2InO6", "space_group": "P321", "property": "orbital make-up of the electronic states", "method": {"name": "r²SCAN, with Löwdin's projections of the states", "program": "our DFT code", "known_error": "In our tests on 61 crystals, our DFT code and VASP agreed within 0.05 eV on a centre and 1 point on a share nine times in ten, but another choice of orbitals often changes a share by 10 to 60% of itself, and typically moves a centre by 0.1 eV, or by 0.3 for an early metal's d and 0.7 for a metal's p."}, "notes": ["Our DFT code projects the states on free atoms' orbitals, made orthogonal by Löwdin's method, and our own script averages over energy, so counts and shares are approximate.", "A shell's centre is the mean energy of the middle 80% of its filled states, over all its element's atoms, and its marks are the means around their 10% and 90% points. Its count includes its share of the bonds, so a formally empty shell has one too.", "What a shell has below the lowest energy that is counted, as in the 2s bands of N, O and F, is left out, so its count can be short.", "Energies are from the Fermi level, and states are counted down to −12 eV, or −17 for Bi 6s and In 5s. A shell may have gaps between its marks, so its centre is a mean and needn't be a level. Weight in a distant band can pull a mark far out, and the centre too.", "Densities of states are of both spins, and are converged to about 5%, except beside narrow peaks and in dips. Those at the Fermi level are averaged over about 0.1 eV, so beside a steep edge they take in its tail.", "The rest of the states lies in shells that aren't named, such as most elements' outer s, or in no orbital, as between the atoms.", "These states are calculated without spin–orbit coupling, which would split Bi 6p and In 5p."], "caution": "The crystal's structure or ground state is in some doubt; see the notes after the results.", "values": {"filled_shells": {"Bi 6s": {"electrons_per_atom": 1.2, "centre_eV": -9.5, "lower_mark_eV": -11.0, "upper_mark_eV": -3.5}, "Bi 6p": {"electrons_per_atom": 1.1, "centre_eV": -4.82, "lower_mark_eV": -6.3, "upper_mark_eV": -3.1}, "In 5s": {"electrons_per_atom": 0.5, "centre_eV": -5.72, "lower_mark_eV": -7.0, "upper_mark_eV": -4.0}, "In 5p": {"electrons_per_atom": 0.7, "centre_eV": -3.99, "lower_mark_eV": -5.6, "upper_mark_eV": -2.6}, "O 2p": {"electrons_per_atom": 4.9, "centre_eV": -3.1, "lower_mark_eV": -6.1, "upper_mark_eV": -1.5}}, "states_at_the_fermi_level_per_eV_per_atom": 0.2, "mean_states_per_eV_per_atom_in_ranges_from_the_fermi_level": {"−1.5 to 0 eV": 0.22, "−0.3 to 0 eV": 0.19, "0 to 0.3 eV": 0.24, "0 to 1.5 eV": 0.15}, "shares_at_the_fermi_level_percent": {"O 2p": 64, "Bi 6s": 25, "Bi 6p": 3, "In 5p": 1, "the rest": 6}, "states_at_the_fermi_level_per_eV_per_atom_of_its_element": {"Bi 6s": 0.22, "Bi 6p": 0.029, "In 5s": 0.008, "In 5p": 0.018, "O 2p": 0.19}}, "structure": {"cell": {"a": 9.392, "c": 4.856}, "sites": [["Bi", "3e", 0.362, 0, 0], ["Bi", "3f", 0.6967, 0, 0.5], ["In", "1a", 0, 0, 0], ["In", "2d", "1/3", "2/3", 0.4969], ["O", "6g", 0.0994, 0.2225, 0.2365], ["O", "6g", 0.1095, 0.5791, 0.265], ["O", "6g", 0.2181, 0.4402, 0.7293]], "relaxed_in": "r²SCAN", "starting_structure": "a calculated one from the Alexandria database"}, "ground_state": {"method": "r²SCAN", "program": "our DFT code", "energy_above_hull_meV_per_atom": 70, "magnetic_order": "none"}, "notes_on_the_results": {"notes": ["Within 1.5 eV of the Fermi level the density of states, per eV and atom and averaged over about 0.1 eV, is highest (1.77) at the lower end of that range. Within 1.5 eV of the Fermi level it is lowest (0.014) at +0.70 eV.", "The remaining notes are on the crystal's structure and ground state.", "By the formula's charges, its Bi has a partly filled s shell, so in the real crystal those ions may split into two valences and open a gap. In our tests BaBiO₃, SrBiO₃ and BiO₂ were metals with one Bi site, but had gaps in lower forms with two."]}, "run_times": {"this_property": ["Our DFT code, r²SCAN single point with density of states (27 atoms, 200 k-points, 896-point k-mesh for the density of states): 79 s on 16 vCPUs (AMD EPYC)."]}}